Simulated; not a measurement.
{"material": "amorphous Ta₀.₈Si₀.₂O₂.₄ on Si", "family": "amorphous insulators on silicon, germanium and other cubic channels", "design": {"channel": "Si", "host": "Ta", "guest": "Si", "share": 0.2, "nitrogen": 0}, "what": "one cell of amorphous Ta₀.₈Si₀.₂O₂.₄", "formula": "Ta24O72Si6", "method": "Quenched from the melt with the learned potential PET-MAD, which also gave the vibrations, and relaxed with its cell in r²SCAN (our DFT code). The gap with vibrations is from one snapshot, so its difference from the gap at rest is noisy. A gap is at Γ. It passes over one filled level for every 20 anions, and up to as many empty ones that are spread over fewer than ten atoms. The optical permittivity is from r²SCAN in VASP.", "check_against_measurements": {"summary": "This method failed its check, against internal photoemission from one group on 12 channels and photoemission from seven groups on silicon. Between channels, a change in the insulator's conduction edge over the channel's valence edge was 0.68 eV off (root mean square), where 0.5 was allowed and predicting no change gives 0.70. A change of insulator was 0.69 eV off for electrons, against 0.64, and 0.87 for holes, against 0.92. Without silica, both were about twice as far off as predicting no change. Against internal photoemission, the conduction edges of insulators other than silica lay 0.5 eV too low on silicon, on average, and 0.5 eV too high on germanium. Barriers for holes were 0.7 eV too high on average, and Al₂O₃'s and HfO₂'s on silicon 0.9 to 2.3 eV too high. Nine of the alloy channels weren't compared, SiGe among them. The channel's gap, which the barrier for electrons subtracts, is unchecked, as are the density, the permittivity and the bonds.", "properties": {}}, "caveats": ["By our own rule, a cell is partly crystallised if its cations' strongest Bragg peak is over half a perfect crystal's. Glassy ones have 0.15 to 0.4 of it, and some lie between.", "The hybrid's gaps of these glasses can miss those of real films by about 2 eV either way. Silica's is 9.9 eV against a measured 8.9 (Afanas'ev and Stesmans, 2000)."], "quench_ps": 13.8, "partly_crystallised": false, "density_g_cm3": 5.712, "optical_permittivity_zz": 3.398, "gap_ev": {"r2scan": 4.053, "hse06": 5.099, "dielectric_dependent_pbe0": 6.273, "dielectric_dependent_pbe0_with_vibrations": 5.81}, "cations": {"Si": {"anions_around": 4.0, "median_bond_angstrom": 1.628}, "Ta": {"anions_around": 5.5, "median_bond_angstrom": 1.942}}, "largest_force_left_ev_angstrom": 0.051, "structure_from_learned_potential": {"lattice_angstrom": [[11.842, 0.0, 0.0], [0.0, 11.842, 0.0], [0.0, 0.0, 11.842]], "sites_fractional": [["Si", 0.917, 0.668, 0.369], ["O", 0.0062, 0.7712, 0.3501], ["Ta", 0.51, 0.62, 0.3665], ["O", 0.5434, 0.3271, 0.7328], ["Ta", 0.2248, 0.2557, 0.2659], ["O", 0.9598, 0.5496, 0.3135], ["O", 0.6562, 0.9235, 0.1106], ["Ta", 0.0167, 0.8746, 0.2246], ["O", 0.5265, 0.5866, 0.7628], ["O", 0.69, 0.1867, 0.4945], ["O", 0.3521, 0.2121, 0.7876], ["Ta", 0.7492, 0.9728, 0.728], ["O", 0.4813, 0.8439, 0.8834], ["O", 0.3255, 0.6931, 0.9291], ["O", 0.8797, 0.6366, 0.5007], ["Ta", 0.1064, 0.9227, 0.9285], ["Ta", 0.6428, 0.0523, 0.0213], ["Ta", 0.7251, 0.247, 0.2035], ["Si", 0.3626, 0.7178, 0.5718], ["Si", 0.3701, 0.8228, 0.9571], ["O", 0.2973, 0.0559, 0.5968], ["O", 0.2803, 0.6063, 0.5609], ["O", 0.4366, 0.4808, 0.4588], ["O", 0.4027, 0.7537, 0.6976], ["O", 0.6952, 0.9921, 0.5797], ["O", 0.8598, 0.8956, 0.2114], ["O", 0.4039, 0.2441, 0.2613], ["O", 0.0515, 0.0354, 0.8306], ["O", 0.6703, 0.9234, 0.3522], ["Si", 0.0039, 0.6803, 0.9999], ["O", 0.5779, 0.1386, 0.1708], ["O", 0.6534, 0.8379, 0.7063], ["Ta", 0.6523, 0.2219, 0.6397], ["Ta", 0.4722, 0.2629, 0.8862], ["O", 0.8922, 0.0072, 0.4579], ["O", 0.1452, 0.9688, 0.4614], ["O", 0.5177, 0.1304, 0.6575], ["Ta", 0.4198, 0.1087, 0.1512], ["Ta", 0.7166, 0.8195, 0.2297], ["O", 0.095, 0.3421, 0.2403], ["Ta", 0.7432, 0.0389, 0.4304], ["O", 0.2806, 0.3326, 0.5988], ["O", 0.0259, 0.0254, 0.285], ["Ta", 0.6315, 0.4686, 0.7646], ["O", 0.5095, 0.4194, 0.9113], ["O", 0.5945, 0.1731, 0.901], ["O", 0.2939, 0.3832, 0.3537], ["O", 0.4532, 0.2523, 0.495], ["O", 0.8613, 0.4127, 0.4679], ["Ta", 0.5454, 0.7488, 0.7732], ["O", 0.1362, 0.916, 0.6748], ["O", 0.4687, 0.0393, 0.0177], ["O", 0.6208, 0.3114, 0.3243], ["O", 0.8527, 0.3407, 0.2378], ["O", 0.2573, 0.152, 0.1462], ["Ta", 0.3717, 0.1916, 0.6277], ["O", 0.7239, 0.5773, 0.6768], ["O", 0.7444, 0.7143, 0.1062], ["O", 0.636, 0.3551, 0.11], ["Ta", 0.2539, 0.5965, 0.0334], ["Ta", 0.036, 0.0886, 0.4319], ["O", 0.1872, 0.8703, 0.2406], ["O", 0.2972, 0.8323, 0.532], ["O", 0.0432, 0.78, 0.9065], ["O", 0.5846, 0.7199, 0.2731], ["O", 0.6522, 0.5543, 0.4328], ["O", 0.7993, 0.7136, 0.3199], ["O", 0.4833, 0.6956, 0.5089], ["Ta", 0.2583, 0.4544, 0.4988], ["O", 0.9033, 0.9409, 0.7079], ["Ta", 0.7271, 0.6191, 0.9853], ["Si", 0.2218, 0.9398, 0.5667], ["O", 0.3724, 0.7098, 0.3306], ["Ta", 0.5061, 0.4372, 0.0841], ["O", 0.7585, 0.153, 0.0705], ["Ta", 0.9679, 0.3876, 0.3456], ["O", 0.5808, 0.5699, 0.0507], ["O", 0.3369, 0.4693, 0.0674], ["O", 0.754, 0.1405, 0.7266], ["Ta", 0.7692, 0.5248, 0.532], ["O", 0.3971, 0.9778, 0.2453], ["O", 0.7093, 0.9827, 0.8843], ["Ta", 0.475, 0.3469, 0.3666], ["O", 0.6689, 0.7139, 0.8824], ["O", 0.4877, 0.4864, 0.2502], ["O", 0.4029, 0.8216, 0.0877], ["O", 0.7087, 0.3797, 0.6325], ["O", 0.1016, 0.5814, 0.9907], ["O", 0.7701, 0.131, 0.3012], ["O", 0.252, 0.6813, 0.156], ["Si", 0.0286, 0.0031, 0.6964], ["O", 0.8889, 0.6213, 0.9622], ["O", 0.4298, 0.2686, 0.0398], ["Ta", 0.3324, 0.8264, 0.2314], ["O", 0.0319, 0.1007, 0.6046], ["O", 0.7238, 0.4757, 0.8893], ["O", 0.0089, 0.743, 0.1189], ["O", 0.1872, 0.1691, 0.3842], ["O", 0.0603, 0.9565, 0.067], ["O", 0.2651, 0.9077, 0.9306], ["O", 0.1098, 0.4439, 0.4589], ["O", 0.9818, 0.2372, 0.4115]]}, "structure_after_r2scan": {"lattice_angstrom": [[11.893, -0.207, 0.112], [-0.207, 11.506, -0.069], [0.112, -0.069, 12.037]], "sites_fractional": [["Si", 0.9134, 0.6714, 0.3641], ["O", 0.0011, 0.7812, 0.3457], ["Ta", 0.5087, 0.6243, 0.3667], ["O", 0.5412, 0.3125, 0.7347], ["Ta", 0.2267, 0.2503, 0.2717], ["O", 0.9679, 0.5528, 0.3162], ["O", 0.6589, 0.9255, 0.111], ["Ta", 0.0193, 0.8795, 0.2192], ["O", 0.5246, 0.5814, 0.7549], ["O", 0.6914, 0.1973, 0.4803], ["O", 0.3487, 0.2075, 0.7933], ["Ta", 0.7483, 0.9851, 0.7325], ["O", 0.485, 0.8366, 0.8873], ["O", 0.321, 0.6848, 0.9324], ["O", 0.87, 0.646, 0.4927], ["Ta", 0.1138, 0.9254, 0.9278], ["Ta", 0.6442, 0.0555, 0.0226], ["Ta", 0.7274, 0.2518, 0.2034], ["Si", 0.3664, 0.7255, 0.5738], ["Si", 0.3708, 0.8181, 0.9592], ["O", 0.2854, 0.0634, 0.5987], ["O", 0.2827, 0.6094, 0.5653], ["O", 0.4342, 0.4861, 0.4587], ["O", 0.4083, 0.7578, 0.6977], ["O", 0.6906, 0.02, 0.5849], ["O", 0.8631, 0.9013, 0.2058], ["O", 0.4056, 0.2323, 0.2751], ["O", 0.0571, 0.0385, 0.8322], ["O", 0.6731, 0.9181, 0.3549], ["Si", 0.0048, 0.6745, 0.9996], ["O", 0.5801, 0.1407, 0.1693], ["O", 0.651, 0.8477, 0.7005], ["Ta", 0.6431, 0.2051, 0.6266], ["Ta", 0.4708, 0.2558, 0.8917], ["O", 0.8884, 0.0055, 0.4588], ["O", 0.1378, 0.9604, 0.4652], ["O", 0.5061, 0.114, 0.6538], ["Ta", 0.4218, 0.1038, 0.1546], ["Ta", 0.7203, 0.8199, 0.224], ["O", 0.1003, 0.3376, 0.2461], ["Ta", 0.7435, 0.0434, 0.4275], ["O", 0.2818, 0.3363, 0.6008], ["O", 0.0312, 0.0302, 0.2881], ["Ta", 0.6296, 0.463, 0.7576], ["O", 0.5074, 0.4152, 0.912], ["O", 0.5956, 0.1724, 0.9053], ["O", 0.2986, 0.3815, 0.3561], ["O", 0.4663, 0.26, 0.507], ["O", 0.8614, 0.415, 0.4663], ["Ta", 0.5487, 0.7481, 0.7716], ["O", 0.1293, 0.9119, 0.6762], ["O", 0.4697, 0.0333, 0.0213], ["O", 0.6216, 0.3143, 0.3208], ["O", 0.8594, 0.3418, 0.2406], ["O", 0.2618, 0.1443, 0.152], ["Ta", 0.3704, 0.196, 0.6356], ["O", 0.7251, 0.5776, 0.6725], ["O", 0.7435, 0.7186, 0.0961], ["O", 0.6414, 0.3638, 0.1119], ["Ta", 0.2484, 0.5844, 0.0352], ["Ta", 0.0354, 0.0863, 0.4382], ["O", 0.1885, 0.8706, 0.2371], ["O", 0.2983, 0.8383, 0.5381], ["O", 0.0505, 0.7766, 0.9085], ["O", 0.5826, 0.7215, 0.2671], ["O", 0.6468, 0.5552, 0.4316], ["O", 0.7994, 0.706, 0.3048], ["O", 0.4832, 0.7103, 0.5029], ["Ta", 0.2598, 0.4563, 0.4995], ["O", 0.8996, 0.9475, 0.7126], ["Ta", 0.7262, 0.6198, 0.976], ["Si", 0.2143, 0.9401, 0.5688], ["O", 0.3671, 0.7003, 0.3295], ["Ta", 0.5077, 0.4365, 0.0873], ["O", 0.7616, 0.1607, 0.0687], ["Ta", 0.9736, 0.3884, 0.3494], ["O", 0.5776, 0.5748, 0.0432], ["O", 0.338, 0.4636, 0.0723], ["O", 0.7471, 0.155, 0.732], ["Ta", 0.7627, 0.5238, 0.527], ["O", 0.4023, 0.9716, 0.2487], ["O", 0.7125, 0.9851, 0.8858], ["Ta", 0.4778, 0.3454, 0.3712], ["O", 0.6759, 0.7165, 0.8723], ["O", 0.4898, 0.4832, 0.251], ["O", 0.4003, 0.8179, 0.0881], ["O", 0.694, 0.3768, 0.621], ["O", 0.0961, 0.57, 0.9931], ["O", 0.7692, 0.129, 0.2954], ["O", 0.2454, 0.6741, 0.1551], ["Si", 0.0287, 0.0053, 0.7016], ["O", 0.888, 0.6183, 0.9581], ["O", 0.4349, 0.2658, 0.0474], ["Ta", 0.3295, 0.8179, 0.2309], ["O", 0.0342, 0.1025, 0.6085], ["O", 0.72, 0.4729, 0.8799], ["O", 0.0073, 0.7401, 0.1172], ["O", 0.1878, 0.168, 0.3928], ["O", 0.0674, 0.9605, 0.0648], ["O", 0.2715, 0.9067, 0.9295], ["O", 0.1126, 0.444, 0.4576], ["O", 0.9814, 0.237, 0.4184]]}, "run_times": ["r²SCAN and HSE06 on the channel's crystal in our DFT code (8 atoms): 26 s on 16 vCPUs (Intel Xeon).", "melt, quench and vibrations of the glass with PET-MAD, 6 runs (102 atoms): 1,055 to 2,287 s each on 4 vCPUs (AMD EPYC, Intel Xeon).", "r²SCAN relaxation of the glass in our DFT code, 6 runs (102 atoms): 179 to 364 s each on 16 vCPUs (AMD EPYC, Intel Xeon).", "levels of the glass in our DFT code, once with HSE06 and twice with dielectric-dependent PBE0, 6 runs (102 atoms): 189 to 661 s each on 16 vCPUs (AMD EPYC, Intel Xeon).", "melt and quench of the insulator on the channel with PET-MAD, 10 runs (223 atoms): 658 to 1,407 s each on 16 vCPUs (AMD EPYC, Intel Xeon).", "r²SCAN relaxation of the stack in our DFT code, 10 runs (223 atoms): 102 to 227 s each on 16 vCPUs (AMD EPYC)."]}